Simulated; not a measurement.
{"formula": "MgMn3CrO8", "space_group": "C2/m", "property": "orbital make-up of the electronic states", "method": {"name": "r²SCAN+U (U = 1.7 eV on Mn and 1 eV on Cr), with Löwdin's projections of the states", "program": "our DFT code", "known_error": "In our tests on eleven compounds of Cr to Ni, VASP's U, which acts on other orbitals than our DFT code's, gave the d states 1 to 9 points more of the valence edge, in one made the lowest empty state another band's, and moved the d states' centre up by up to 0.4 eV and the anion's p down by up to 0.6 in the five where those were compared, while another choice of orbitals often changes a share by 10 to 60% of itself."}, "notes": ["Our DFT code projects the states on free atoms' orbitals, made orthogonal by Löwdin's method, and our own script averages over energy, so counts and shares are approximate.", "A shell's centre is the mean energy of the middle 80% of its filled states, over all its element's atoms, and its marks are the means around their 10% and 90% points. Its count includes its share of the bonds, so a formally empty shell has one too.", "What a shell has below the lowest energy that is counted, as in the 2s bands of N, O and F, is left out, so its count can be short.", "Energies are from the valence-band top, and states are counted down to −12 eV. A shell may have gaps between its marks, so its centre is a mean and needn't be a level. Weight in a distant band can pull a mark far out, and the centre too.", "The U lowers the filled states of the shell that it acts on and raises the empty ones, so these figures depend on its size.", "The shares of the highest filled and the lowest empty state are means over any states that are degenerate with them. Those within 0.3 eV can differ, since a flatter band nearby can outweigh that state.", "The rest of the states lies in shells that aren't named, such as most elements' outer s, or in no orbital, as between the atoms. Most metals' empty p shells aren't projected on, so their neighbours' counts and shares take in part of that weight.", "The remaining notes are on the crystal's structure and ground state.", "In our tests on oxides, the gap in r²SCAN with a U missed measured ones by 0.5 eV on average, and was about as often too wide as too narrow.", "r²SCAN+U can choose the wrong magnetic order, or give one to a crystal that really has none."], "caution": "The crystal's structure or ground state is in some doubt; see the notes after the results.", "structure": {"cell": {"a": 9.886, "b": 5.76, "c": 5.747, "beta": 122.07}, "sites": [["Mg", "2a", 0, 0, 0], ["Mn", "2b", 0, 0.5, 0], ["Mn", "4f", 0.25, 0.25, 0.5], ["Cr", "2d", 0, 0.5, 0.5], ["O", "4i", 0.2412, 0, 0.703], ["O", "4i", 0.2593, 0, 0.2866], ["O", "8j", 0.0227, 0.2686, 0.2607]], "relaxed_in": "r²SCAN+U (U = 1.7 eV on Mn and 1 eV on Cr)", "starting_structure": "a calculated one from the Materials Project"}, "values": {"filled_shells": {"Mn 3d": {"electrons_per_atom": 4.8, "centre_eV": -5.08, "lower_mark_eV": -7.3, "upper_mark_eV": -2.7}, "Cr 3d": {"electrons_per_atom": 4.1, "centre_eV": -3.72, "lower_mark_eV": -6.7, "upper_mark_eV": -1.8}, "O 2p": {"electrons_per_atom": 5.0, "centre_eV": -4.57, "lower_mark_eV": -6.9, "upper_mark_eV": -2.2}}, "shares_within_0.3_eV_of_the_valence_band_top_percent": {"O 2p": 62, "Mn 3d": 34, "Cr 3d": 1, "the rest": 2}, "shares_within_0.3_eV_of_the_conduction_band_bottom_percent": {"Mn 3d": 55, "O 2p": 38, "the rest": 7}, "shares_of_the_highest_filled_state_percent": {"O 2p": 64, "Mn 3d": 31, "Cr 3d": 3, "the rest": 2}, "shares_of_the_lowest_empty_state_percent": {"Mn 3d": 58, "O 2p": 33, "the rest": 9}, "other_spins_edge_below_the_valence_band_top_eV": 1.37, "other_spins_edge_above_the_conduction_band_bottom_eV": 0.68, "top_and_bottom_have_opposite_spins": false}, "ground_state": {"method": "r²SCAN+U", "program": "our DFT code", "energy_above_hull_meV_per_atom": 88, "magnetic_order": "ferrimagnetic"}, "notes_on_the_results": {"notes": ["The remaining notes are on the crystal's structure and ground state.", "The crystal's relaxation began in space group P-1 with 13 atoms in the primitive cell, and ended within 0.03 Å of the higher symmetry of space group C2/m.", "Another structure of this formula, one from the Materials Project in space group Cm, lies 41 meV per atom below the crystal.", "The electrons with a U may settle in several states, and this is the lowest that a search found in this cell."]}, "run_times": {"this_property": ["Our DFT code, r²SCAN+U single point with density of states (13 atoms, 6×6×6 k-mesh, 12×12×12 k-mesh for the density of states, spin-polarised): 75 s on 16 vCPUs (Intel Xeon)."]}}